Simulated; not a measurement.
{"material": "amorphous Er₀.₈Ba₀.₂O₀.₈₅N₀.₃₇ on GaN", "family": "amorphous insulators on GaN and silicon carbide", "design": {"channel": "GaN", "host": "Er", "guest": "Ba", "share": 0.2, "nitrogen": 0.3}, "what": "one cell of amorphous Er₀.₈Ba₀.₂O₀.₈₅N₀.₃₇", "formula": "Ba9Er36N16O39", "method": "Quenched from the melt with the learned potential PET-MAD, which also gave the vibrations, and relaxed with its cell in r²SCAN (our DFT code). The gap with vibrations is from one snapshot, so its difference from the gap at rest is noisy. A gap is at Γ. It passes over one filled level for every 20 anions, and up to as many empty ones that are spread over fewer than ten atoms. The optical permittivity is from r²SCAN in VASP.", "check_against_measurements": {"summary": "Barriers for holes were compared with 18 photoemission values from three groups, mostly of simple oxides on GaN. A change of insulator within one group's values was 0.63 eV off, against 1.03 eV for predicting no change, but among the metal oxides alone it was hardly better than predicting no change. Barriers for electrons failed the same check (1.6 eV off, no better than no change), and oxynitrides, the interface's own dipole and the other properties are unchecked.", "properties": {"barrier for holes": {"bar": "missed, with an error in a change of 0.63 eV, where 0.5 was allowed and predicting no change gives 1.03", "least_change_taken_as_resolved": "0.65 eV"}}, "failed": {"barrier for electrons": "an error in a change of 1.63 eV, against a bar of 0.50 and 1.60 for predicting no change"}}, "known_limit": "Against 12 measured cases on GaN and SiC, ten of this method's conduction edges were within about 0.8 eV, as often high as low. MgO's was about 3 eV too low, and that of an oxide of Al and Ti 1.5 eV too high. So a change in the barrier for electrons between insulators was no better than predicting none. Where our DFT code holds a lanthanide's 4f shell in the core, it uses pslibrary's PAW files with an added f projector. That projector was set by agreement with VASP, so a repeat in VASP isn't wholly independent.", "caveats": ["The learned potential treated Er as Y. DFT has Er with its 4f shell in the core, so the edges leave out any 4f levels.", "By our own rule, a cell is partly crystallised if its cations' strongest Bragg peak is over half a perfect crystal's. Glassy ones have 0.15 to 0.4 of it, and some lie between.", "The hybrid's gaps of these glasses can miss those of real films by about 2 eV either way. Silica's is 9.9 eV against a measured 8.9 (Afanas'ev and Stesmans, 2000), and MgO's barriers on GaN are 2.3 eV for holes and 0.1 for electrons, against a measured 1.2 and 2.8 (Supardan and colleagues, 2019)."], "quench_ps": 13.8, "partly_crystallised": false, "density_g_cm3": 7.62, "optical_permittivity_zz": 4.349, "gap_ev": {"r2scan": 2.061, "hse06": 2.752, "dielectric_dependent_pbe0": 3.327, "dielectric_dependent_pbe0_with_vibrations": 3.23}, "cations": {"Ba": {"anions_around": 4.778, "median_bond_angstrom": 2.694}, "Er": {"anions_around": 5.472, "median_bond_angstrom": 2.262}}, "largest_force_left_ev_angstrom": 0.048, "structure_from_learned_potential": {"lattice_angstrom": [[12.311, 0.0, 0.0], [0.0, 12.311, 0.0], [0.0, 0.0, 12.311]], "sites_fractional": [["Ba", 0.1802, 0.5098, 0.8848], ["O", 0.0305, 0.8681, 0.1082], ["N", 0.8536, 0.6951, 0.9413], ["Er", 0.0614, 0.0346, 0.44], ["Er", 0.2611, 0.2426, 0.3269], ["Er", 0.1896, 0.5152, 0.2257], ["Er", 0.5128, 0.2215, 0.5336], ["Er", 0.8574, 0.9083, 0.2816], ["O", 0.0853, 0.4383, 0.5472], ["N", 0.6944, 0.0664, 0.3338], ["N", 0.8581, 0.2959, 0.3063], ["Er", 0.4156, 0.8983, 0.9271], ["N", 0.2321, 0.9962, 0.8185], ["Er", 0.7178, 0.654, 0.4719], ["N", 0.0113, 0.8501, 0.3833], ["Er", 0.9203, 0.1126, 0.9162], ["Er", 0.5994, 0.9213, 0.3758], ["N", 0.0243, 0.1805, 0.776], ["Ba", 0.4718, 0.4946, 0.3669], ["Er", 0.8783, 0.8468, 0.5582], ["O", 0.3553, 0.5901, 0.214], ["O", 0.1097, 0.2947, 0.2382], ["Er", 0.0174, 0.6678, 0.0764], ["O", 0.7908, 0.4176, 0.7121], ["Er", 0.5958, 0.9413, 0.1102], ["Ba", 0.1635, 0.7582, 0.5246], ["Er", 0.1928, 0.1641, 0.8894], ["O", 0.1254, 0.2108, 0.4601], ["Er", 0.767, 0.2015, 0.4389], ["Ba", 0.6427, 0.0198, 0.7316], ["Ba", 0.4613, 0.7437, 0.6008], ["O", 0.8774, 0.7355, 0.2014], ["Er", 0.0642, 0.1352, 0.1685], ["O", 0.9201, 0.296, 0.5545], ["Ba", 0.6976, 0.6573, 0.1443], ["Ba", 0.6721, 0.724, 0.8166], ["O", 0.751, 0.8275, 0.4162], ["Er", 0.093, 0.2659, 0.6278], ["O", 0.6458, 0.25, 0.1576], ["N", 0.0825, 0.5001, 0.0658], ["Er", 0.3303, 0.0508, 0.1322], ["N", 0.6688, 0.561, 0.3322], ["O", 0.0219, 0.8183, 0.663], ["N", 0.3079, 0.8664, 0.0778], ["O", 0.8046, 0.4661, 0.1168], ["Er", 0.9613, 0.6607, 0.341], ["Er", 0.3369, 0.9857, 0.4106], ["Er", 0.3902, 0.7621, 0.2065], ["O", 0.1167, 0.6803, 0.2334], ["N", 0.977, 0.9348, 0.8789], ["Er", 0.831, 0.2418, 0.7008], ["Er", 0.3948, 0.3112, 0.7546], ["Er", 0.9834, 0.7312, 0.8128], ["O", 0.4441, 0.1522, 0.6931], ["O", 0.9991, 0.554, 0.7723], ["Er", 0.1472, 0.9057, 0.9704], ["Er", 0.9625, 0.3825, 0.1487], ["O", 0.5667, 0.8075, 0.2308], ["O", 0.4662, 0.001, 0.2584], ["O", 0.3954, 0.1623, 0.419], ["O", 0.4506, 0.3812, 0.5857], ["N", 0.6113, 0.2975, 0.3973], ["O", 0.3215, 0.2837, 0.9093], ["O", 0.7445, 0.8439, 0.6755], ["O", 0.2339, 0.3524, 0.6944], ["O", 0.2953, 0.823, 0.3431], ["Er", 0.0114, 0.3435, 0.3955], ["O", 0.0182, 0.4948, 0.3038], ["Er", 0.0634, 0.9869, 0.7145], ["Ba", 0.8521, 0.4728, 0.9127], ["O", 0.9431, 0.0214, 0.5717], ["Er", 0.6177, 0.4362, 0.6611], ["N", 0.9343, 0.2153, 0.0679], ["Er", 0.1399, 0.8565, 0.2488], ["O", 0.2677, 0.4145, 0.3721], ["N", 0.7733, 0.9745, 0.1133], ["O", 0.2035, 0.0481, 0.288], ["Er", 0.7986, 0.1496, 0.1793], ["O", 0.4749, 0.0446, 0.012], ["O", 0.6845, 0.1999, 0.6079], ["Er", 0.3438, 0.0027, 0.6787], ["O", 0.1127, 0.7167, 0.9297], ["O", 0.7714, 0.1466, 0.8342], ["O", 0.3121, 0.6148, 0.5662], ["N", 0.1732, 0.0788, 0.0403], ["Er", 0.5372, 0.1746, 0.2799], ["O", 0.4557, 0.8807, 0.7531], ["N", 0.2105, 0.9757, 0.5521], ["Ba", 0.5128, 0.2624, 0.9998], ["O", 0.4802, 0.9374, 0.5096], ["O", 0.5719, 0.8276, 0.9754], ["Er", 0.2662, 0.4542, 0.5475], ["O", 0.6164, 0.6041, 0.6176], ["O", 0.5421, 0.3972, 0.8089], ["N", 0.8911, 0.6419, 0.5142], ["Er", 0.8757, 0.8651, 0.0154], ["O", 0.3823, 0.2205, 0.1904], ["Er", 0.7166, 0.3962, 0.2629], ["Er", 0.9339, 0.5011, 0.6181], ["O", 0.9483, 0.0626, 0.2871]]}, "structure_after_r2scan": {"lattice_angstrom": [[12.0, -0.124, -0.05], [-0.124, 11.941, -0.113], [-0.05, -0.113, 12.329]], "sites_fractional": [["Ba", 0.1855, 0.5051, 0.883], ["O", 0.0308, 0.914, 0.1244], ["N", 0.8451, 0.6865, 0.9409], ["Er", 0.0637, 0.0345, 0.444], ["Er", 0.2605, 0.2418, 0.3221], ["Er", 0.1922, 0.5151, 0.2216], ["Er", 0.515, 0.207, 0.5345], ["Er", 0.8582, 0.9125, 0.2834], ["O", 0.0895, 0.4383, 0.5496], ["N", 0.6947, 0.0658, 0.3256], ["N", 0.8607, 0.2996, 0.3066], ["Er", 0.4125, 0.8984, 0.9301], ["N", 0.2245, 0.0036, 0.8218], ["Er", 0.7215, 0.6609, 0.4768], ["N", 0.0112, 0.8485, 0.384], ["Er", 0.9073, 0.1124, 0.9171], ["Er", 0.6, 0.9232, 0.3737], ["N", 0.0163, 0.1845, 0.779], ["Ba", 0.4775, 0.4992, 0.3743], ["Er", 0.8823, 0.8449, 0.5576], ["O", 0.3607, 0.5889, 0.2095], ["O", 0.106, 0.2842, 0.2396], ["Er", 0.0086, 0.6496, 0.0733], ["O", 0.7922, 0.4134, 0.7018], ["Er", 0.5943, 0.9423, 0.1117], ["Ba", 0.158, 0.7479, 0.5285], ["Er", 0.1874, 0.1743, 0.8937], ["O", 0.1344, 0.2122, 0.4623], ["Er", 0.7743, 0.2003, 0.4362], ["Ba", 0.6398, 0.0116, 0.7237], ["Ba", 0.4665, 0.7519, 0.5918], ["O", 0.8805, 0.7436, 0.1901], ["Er", 0.0592, 0.1166, 0.1655], ["O", 0.9225, 0.2927, 0.5505], ["Ba", 0.6909, 0.6543, 0.1372], ["Ba", 0.6638, 0.7146, 0.818], ["O", 0.7543, 0.8326, 0.4143], ["Er", 0.0923, 0.2635, 0.6268], ["O", 0.6466, 0.2546, 0.1616], ["N", 0.0869, 0.4896, 0.0626], ["Er", 0.3321, 0.0516, 0.1359], ["N", 0.6806, 0.569, 0.3321], ["O", 0.0189, 0.8165, 0.6707], ["N", 0.3051, 0.8663, 0.0769], ["O", 0.8149, 0.4695, 0.1209], ["Er", 0.951, 0.658, 0.3332], ["Er", 0.3378, 0.9882, 0.4133], ["Er", 0.3904, 0.7647, 0.2038], ["O", 0.1127, 0.6795, 0.2222], ["N", 0.9698, 0.9344, 0.8835], ["Er", 0.8324, 0.2354, 0.6958], ["Er", 0.3992, 0.3149, 0.7541], ["Er", 0.9767, 0.7306, 0.8193], ["O", 0.4459, 0.1527, 0.6971], ["O", 0.9988, 0.5533, 0.77], ["Er", 0.1442, 0.9152, 0.9758], ["Er", 0.9665, 0.3743, 0.1509], ["O", 0.568, 0.8085, 0.23], ["O", 0.4648, 0.9997, 0.2605], ["O", 0.3957, 0.1662, 0.4139], ["O", 0.4503, 0.3705, 0.5847], ["N", 0.6175, 0.2989, 0.4049], ["O", 0.3193, 0.2985, 0.9069], ["O", 0.7374, 0.8263, 0.6601], ["O", 0.2359, 0.3502, 0.6938], ["O", 0.2996, 0.8206, 0.3437], ["Er", 0.0193, 0.3434, 0.3943], ["O", 0.0239, 0.4961, 0.3035], ["Er", 0.0562, 0.9885, 0.7235], ["Ba", 0.8465, 0.4573, 0.9092], ["O", 0.9461, 0.0234, 0.5756], ["Er", 0.6189, 0.4325, 0.6492], ["N", 0.9325, 0.2078, 0.0696], ["Er", 0.1398, 0.8543, 0.2525], ["O", 0.265, 0.417, 0.3689], ["N", 0.7731, 0.9763, 0.1058], ["O", 0.2048, 0.0456, 0.2887], ["Er", 0.7964, 0.1512, 0.1811], ["O", 0.4758, 0.046, 0.0157], ["O", 0.6894, 0.1823, 0.5998], ["Er", 0.338, 0.0038, 0.6859], ["O", 0.1008, 0.7233, 0.943], ["O", 0.7614, 0.1565, 0.8339], ["O", 0.319, 0.6102, 0.5611], ["N", 0.1822, 0.0898, 0.0417], ["Er", 0.5383, 0.1781, 0.2834], ["O", 0.4472, 0.8779, 0.7558], ["N", 0.2141, 0.9744, 0.5524], ["Ba", 0.5089, 0.2654, 0.0044], ["O", 0.4907, 0.9621, 0.512], ["O", 0.5627, 0.8215, 0.9807], ["Er", 0.2713, 0.4451, 0.5448], ["O", 0.6121, 0.5985, 0.6049], ["O", 0.5463, 0.414, 0.8015], ["N", 0.8977, 0.6423, 0.5102], ["Er", 0.881, 0.8606, 0.0277], ["O", 0.3867, 0.2255, 0.1907], ["Er", 0.7211, 0.3993, 0.2662], ["Er", 0.9355, 0.4989, 0.6153], ["O", 0.9444, 0.071, 0.3041]]}, "run_times": ["r²SCAN and HSE06 on the channel's crystal in our DFT code (4 atoms): 11 s on 16 vCPUs (Intel Xeon).", "melt, quench and vibrations of the glass with PET-MAD, 6 runs (100 atoms): 1,430 to 2,429 s each on 4 vCPUs (AMD EPYC).", "r²SCAN relaxation of the glass in our DFT code, 6 runs (100 atoms): 231 to 863 s each on 16 vCPUs (Intel Xeon).", "levels of the glass in our DFT code, once with HSE06 and twice with dielectric-dependent PBE0, 6 runs (100 atoms): 412 to 909 s each on 16 vCPUs (Intel Xeon).", "melt and quench of the insulator on the channel with PET-MAD, 10 runs (278 atoms): 721 to 1,579 s each on 16 vCPUs (AMD EPYC, Intel Xeon).", "r²SCAN relaxation of the stack in our DFT code, 10 runs (368 atoms): 763 to 2,109 s each on 16 vCPUs (Intel Xeon)."]}